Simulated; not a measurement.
{"formula": "BaFe12O19", "space_group": "P6_3/mmc", "property": "relaxed structure and ground state", "method": {"name": "rVV10", "program": "VASP 6.6.1", "in_general": "The crystal is relaxed with density functional theory in VASP, a plane-wave PAW code, using rVV10, a nonlocal van der Waals functional, with spin. DFT starts from a learned potential's guess (PET-MAD or PET-OMat) where that lies near the starting structure, and from the starting structure too where the guess goes far. A few collinear magnetic orders are tried wherever a moment survives, and the relaxation keeps the starting symmetry unless such an order lowers it. All this is at 0 K, for perfectly ordered crystals, without zero-point energy, spin–orbit coupling or a Hubbard U. VASP gives the energies, forces and stresses, and our own optimiser moves the atoms and the cell, with the stress corrected for the finite cutoff.", "caveats": ["This functional's exchange is a GGA's, which makes a magnetic insulator's gap far too narrow, or closes it. In our test rev-vdW-DF2 gave NiCl₂ 1.0 eV, where HSE06 gave 4.2.", "The ground state's runs didn't search the filling of the open d or f shell, so a state of lower energy, perhaps with a gap, may have been missed."]}, "notes": ["This functional's exchange is a GGA's, which makes a magnetic insulator's gap far too narrow, or closes it. In our test rev-vdW-DF2 gave NiCl₂ 1.0 eV, where HSE06 gave 4.2."], "values": {"volume_Å3_per_atom": 10.03, "density_g_per_cm3": 5.75, "formation_energy_eV_per_atom": -1.555, "band_gap_eV": 0.0, "magnetic_order": "ferrimagnetic", "net_spin_moment_μB_per_formula_unit": 16.04, "largest_atomic_spin_moment_μB": 3.16}, "structure": {"cell": {"a": 5.727, "c": 22.592}, "sites": [["Ba", "2c", "1/3", "2/3", 0.25], ["Fe", "2a", 0, 0, 0], ["Fe", "2b", 0, 0, 0.25], ["Fe", "4f", "1/3", "2/3", 0.5258], ["Fe", "4f", "1/3", "2/3", 0.6917], ["Fe", "12k", 0.1655, 0.331, 0.1079], ["O", "4e", 0, 0, 0.1525], ["O", "4f", "1/3", "2/3", 0.0596], ["O", "6h", 0.8127, 0.6254, 0.25], ["O", "12k", 0.1508, 0.3016, 0.5546], ["O", "12k", 0.4977, -0.0046, 0.1501]], "relaxed_in": "rVV10", "starting_structure": "a measured one from the Crystallography Open Database", "before_relaxation": {"space_group": "P6_3/mmc", "cell": {"a": 5.865, "c": 23.099}, "sites": [["Ba", "2c", "1/3", "2/3", 0.25], ["Fe", "2a", 0, 0, 0], ["Fe", "2b", 0, 0, 0.25], ["Fe", "4f", "1/3", "2/3", 0.528], ["Fe", "4f", "1/3", "2/3", 0.6897], ["Fe", "12k", 0.1666, 0.3332, 0.1083], ["O", "4e", 0, 0, 0.1519], ["O", "4f", "1/3", "2/3", 0.0555], ["O", "6h", 0.812, 0.624, 0.25], ["O", "12k", 0.159, 0.318, 0.5523], ["O", "12k", 0.5, 0, 0.1493]]}}, "measured": ["Measured at an unlisted temperature: a = 5.865 Å and c = 23.099 Å (Collomb et al., Journal of Magnetism and Magnetic Materials, 1986; COD 1008328). The relaxed volume is 6.7% smaller. In the measured cell, the relaxed fractional coordinates put every atom within 0.10 Å of its measured place. One Fe atom's 4 nearest O in the measured crystal lie at a mean of 1.88 Å, and in the relaxed one the same atoms lie at a mean of 1.93 Å. Either the calculation or the measurement may be at fault, since published coordinates are often much less sure than the cell."], "notes_on_the_results": {"notes": ["Relaxed BaFe₁₂O₁₉: space group P6_3/mmc, 64 atoms in the primitive cell, 10.03 Å³ per atom, 5.75 g/cm³", "Neighbours: Ba has 12 O (6 at 2.78 and 6 at 2.87 Å) [BaO₁₂ anticuboctahedron]. Fe1, Fe4 and Fe5 have 6 O at 1.90 to 1.99 Å [FeO₆ octahedron, angles 80 to 98°]. Fe2 has 5 O (3 at 1.86 and 2 at 2.20 Å) [FeO₅ trigonal bipyramid]. Fe3 has 4 O (3 at 1.92 and 1 at 1.93 Å) [FeO₄ tetrahedron]. O1 has 4 Fe (3 at 1.92 and 1 at 2.20 Å). O2 and O4 have 4 Fe at 1.92 to 1.99 Å. O3 has 3 Fe (1 at 1.86 and 2 at 1.96 Å) and 2 Ba at 2.87 Å. O5 has 3 Fe (2 at 1.90 and 1 at 1.92 Å) and 1 Ba at 2.78 Å. The shortest Fe–Fe distance is 2.63 Å and Ba–Fe 3.31 Å.", "Formation energy: −1.555 eV per atom, from bcc Ba (space group Im-3m), ferromagnetic bcc Fe (space group Im-3m) and O₂ molecules.", "Magnetism: undecided, since a doubled cell would be over our limit of 80 atoms, and so no order that alternates from cell to cell was tried. The results here are for the lowest order that was found without doubling the cell, which is ferrimagnetic, with a net moment of 16.04 μB per formula unit (μ₀M = 0.583 T). Spins are parallel out to 3.51 Å, and opposed in all of the Fe2–Fe4 pairs at 3.56 Å and in all of the Fe2–Fe5 pairs at 3.60 Å. The moments within atomic spheres, whose radii are about 0.4 of each atom's shortest bond and so grow with it, are Fe1 0.99, Fe2 −2.86, Fe3 3.16, Fe4 1.18, Fe5 1.06, O2 0.09, O3 −0.08, O4 0.10, O5 0.10 μB.", "This is the lowest state found from 18 collinear starts. On the structure relaxed from parallel spins, rougher runs with fewer k-points give the states these energies in meV per Fe, by the share of pairs that are opposed: parallel, 0; none of Fe1–Fe5 at 2.96 Å, none of Fe1–Fe3 at 3.38 Å, all of Fe4–Fe5 at 3.46 Å and all of Fe2–Fe4 at 3.59 Å, +9.0; half of Fe1–Fe5 at 2.96 Å, half of Fe1–Fe3 at 3.38 Å, none of Fe4–Fe5 at 3.46 Å and none of Fe2–Fe4 at 3.59 Å, +13.3; this order (none of Fe1–Fe5 at 2.96 Å, none of Fe1–Fe3 at 3.38 Å, none of Fe4–Fe5 at 3.46 Å and all of Fe2–Fe4 at 3.59 Å), +28. With each relaxed and with the full k-points, this state lies 4.8 meV per Fe below parallel spins. The list leaves out further states, from +27 up.", "The Fe ions lie on a symmetry axis with their d level partly filled. Uniform strains that split it led to no clearly lower state, but no run started from a Jahn–Teller distortion that alternates from ion to ion. So rVV10 could have missed a gap that needs such a distortion, or an order of the orbitals or charges.", "Band gap (rVV10): none, so it is a metal. The density of states at the Fermi level, averaged over about 0.1 eV, is 0.86 per eV per atom. Its spin polarisation is 70%, in favour of the minority spin. It isn't a half-metal: the majority spin has a gap of 0.22 eV, but the Fermi level lies 0.13 eV above it."]}, "run_times": {"this_calculation": ["The learned potential PET-OMat, first guess at the structure, which DFT may not use (64 atoms): 13 s on 4 vCPUs (Intel Xeon).", "VASP, rVV10 single point, 29 runs (64 atoms): from 14 min (16 k-points, spin-polarised, light settings) to 9.6 h (50 k-points, spin-polarised, light settings) on 32 vCPUs, summing to 67 h.", "The learned potential PET-OMat, finite-difference Hessian to precondition DFT's relaxation, 6 runs (64 atoms): 13 to 16 s each on 4 vCPUs, summing to 87 s.", "VASP, rVV10 relaxation, 4 runs (64 atoms, spin-polarised): from 5.0 h (50 k-points, 5 steps) to 9.9 h (50 k-points, 10 steps) on 32 vCPUs (AMD EPYC), summing to 30 h.", "VASP, rVV10 single point, with its SCF unconverged (64 atoms, 50 k-points, spin-polarised, light settings): 6.1 h on 32 vCPUs (AMD EPYC).", "VASP, check of an input that wasn't run, unfinished: 2 s on 32 vCPUs (AMD EPYC).", "VASP, rVV10 relaxation, unfinished, 3 runs (64 atoms, 50 k-points, spin-polarised): 10 h each on 32 vCPUs (AMD EPYC), summing to 30 h.", "VASP, rVV10 single point with band energies (64 atoms, 98 k-points, bands at 70 k-points, spin-polarised): 5.1 h on 32 vCPUs (AMD EPYC).", "Together these used 4409 vCPU-hours."]}}